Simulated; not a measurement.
{"formula": "Rb2MgPaS4", "space_group": "P2/m", "property": "orbital make-up of the electronic states", "method": {"name": "r²SCAN+rVV10, with Löwdin's projections of the states", "program": "our DFT code", "known_error": "In our tests on 61 crystals, our DFT code and VASP agreed within 0.05 eV on a centre and 1 point on a share nine times in ten, but another choice of orbitals often changes a share by 10 to 60% of itself, and typically moves a centre by 0.1 eV, or by 0.3 for an early metal's d and 0.7 for a metal's p."}, "notes": ["Our DFT code projects the states on free atoms' orbitals, made orthogonal by Löwdin's method, and our own script averages over energy, so counts and shares are approximate.", "A shell's centre is the mean energy of the middle 80% of its filled states, over all its element's atoms, and its marks are the means around their 10% and 90% points. Its count includes its share of the bonds, so a formally empty shell has one too.", "Energies are from the valence-band top, and states are counted down to −12 eV, or −17 for Rb 4p, Pa 6d and S 3p. A shell may have gaps between its marks, so its centre is a mean and needn't be a level. Weight in a distant band can pull a mark far out, and the centre too.", "In reality the 5f states of Pa are much changed by spin–orbit coupling and by correlation, which are left out, so their figures are only a rough guide.", "The shares of the highest filled and the lowest empty state are means over any states that are degenerate with them. Those within 0.3 eV can differ, since a flatter band nearby can outweigh that state.", "The rest of the states lies in shells that aren't named, such as most elements' outer s, or in no orbital, as between the atoms. Most metals' empty p shells aren't projected on, so their neighbours' counts and shares take in part of that weight.", "The d shell of Pa is wide enough to take in part of the neighbours' states, so its weight in the filled states can be too high.", "These states are calculated without spin–orbit coupling, which would split Rb 4p.", "The remaining notes are on the crystal's structure and ground state.", "A partly filled 5f shell has several states in r²SCAN, and a calculation can end in one that is up to 0.1 eV per atom above the lowest, with another gap and another ranking of the magnetic orders.", "r²SCAN puts the filled 5f levels of protactinium too high and the empty ones too low, so the real gap may be much wider than r²SCAN's.", "r²SCAN+rVV10 can choose the wrong magnetic order, or give one to a crystal that really has none."], "caution": "The crystal's structure or ground state is in some doubt; see the notes after the results.", "structure": {"cell": {"a": 6.814, "b": 4.073, "c": 7.964, "beta": 107.34}, "sites": [["Rb", "1a", 0, 0, 0], ["Rb", "1e", 0.5, 0.5, 0], ["Mg", "1f", 0, 0.5, 0.5], ["Pa", "1g", 0.5, 0, 0.5], ["S", "2m", 0.2262, 0, 0.6864], ["S", "2n", 0.264, 0.5, 0.3052]], "relaxed_in": "r²SCAN+rVV10", "starting_structure": "a calculated one from the Alexandria database"}, "values": {"filled_shells": {"Rb 4p": {"electrons_per_atom": 6.0, "centre_eV": -12.35, "lower_mark_eV": -13.1, "upper_mark_eV": -12.0}, "Pa 6d": {"electrons_per_atom": 2.4, "centre_eV": null, "lower_mark_eV": null, "upper_mark_eV": -3.2}, "Pa 5f": {"electrons_per_atom": 1.8, "centre_eV": -1.36, "lower_mark_eV": -3.7, "upper_mark_eV": 0.0}, "S 3p": {"electrons_per_atom": 4.9, "centre_eV": -3.51, "lower_mark_eV": -4.9, "upper_mark_eV": -2.5}}, "shares_within_0.3_eV_of_the_valence_band_top_percent": {"Pa 5f": 98, "S 3p": 1, "Pa 6d": 1, "the rest": 1}, "shares_within_0.3_eV_of_the_conduction_band_bottom_percent": {"Pa 5f": 60, "Pa 6d": 27, "S 3p": 4, "the rest": 9}, "shares_of_the_highest_filled_state_percent": {"Pa 5f": 99}, "shares_of_the_lowest_empty_state_percent": {"Pa 6d": 65, "S 3p": 8, "the rest": 27}, "other_spins_edge_below_the_valence_band_top_eV": 2.19, "other_spins_edge_above_the_conduction_band_bottom_eV": 0.23, "top_and_bottom_have_opposite_spins": false}, "ground_state": {"method": "r²SCAN+rVV10", "program": "our DFT code", "energy_above_hull_meV_per_atom": null, "magnetic_order": "ferromagnetic", "kind_of_order_is_decided_in_this_method": false}, "notes_on_the_results": {"notes": ["Part of Pa 6d lies far down, among the s bands, which pull its lower mark down to −13.6 eV, and can pull its centre too, which comes out at −5.84 eV, so neither is given as a value.", "The highest energy at which Rb 4p holds most of the states is −11.68 eV, and the next band begins 5.95 eV above that.", "The remaining notes are on the crystal's structure and ground state.", "The ground state's moments on protactinium are the spins alone, without the orbital moments that spin–orbit coupling brings. The real moments on protactinium, and their order, may be quite different, or they may vanish.", "The magnetic order is undecided, since the lowest states are too close to rank with confidence.", "The gap depends on the order: in r²SCAN+rVV10 and on the same k-points, another state, with opposed spins and no net moment, has a gap that is 0.20 eV wider.", "The f electrons can settle in several states here, and a plain start needn't reach the lowest. So after a first relaxation and search of the magnetic orders, our DFT code searched for it, on coarse settings and with no symmetry imposed. The r²SCAN+rVV10 structure and order were then found again, starting from that search's orbitals. A lower state may still exist, as in a larger cell. The crystal isn't compared with competing phases, since their orbitals weren't searched in that way. The ground state wasn't run with spin–orbit coupling, since such a run can't be started from chosen orbitals here."]}, "run_times": {"this_property": ["Our DFT code, r²SCAN+rVV10 single point with density of states (8 atoms, 140 k-points, 1,008-point k-mesh for the density of states, spin-polarised): 4.5 min on 4 vCPUs (Intel Xeon)."]}}